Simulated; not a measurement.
{"formula": "Mn5Co", "space_group": "C2/m", "property": "orbital make-up of the electronic states", "method": {"name": "r²SCAN, with Löwdin's projections of the states", "program": "our DFT code", "known_error": "In our tests on 61 crystals, our DFT code and VASP agreed within 0.05 eV on a centre and 1 point on a share nine times in ten, but another choice of orbitals often changes a share by 10 to 60% of itself, and typically moves a centre by 0.1 eV, or by 0.3 for an early metal's d and 0.7 for a metal's p."}, "notes": ["Our DFT code projects the states on free atoms' orbitals, made orthogonal by Löwdin's method, and our own script averages over energy, so counts and shares are approximate.", "A shell's centre is the mean energy of the middle 80% of its filled states, over all its element's atoms, and its marks are the means around their 10% and 90% points. Its count includes its share of the bonds, so a formally empty shell has one too.", "Energies are from the Fermi level, and states are counted down to −12 eV. A shell may have gaps between its marks, so its centre is a mean and needn't be a level. Weight in a distant band can pull a mark far out, and the centre too.", "Densities of states are of both spins, and are converged to about 5%, except beside narrow peaks and in dips. Those at the Fermi level are averaged over about 0.1 eV, so beside a steep edge they take in its tail.", "The rest of the states lies in shells that aren't named, such as most elements' outer s, or in no orbital, as between the atoms. Most metals' empty p shells aren't projected on, so their neighbours' counts and shares take in part of that weight.", "The remaining notes are on the crystal's structure and ground state.", "r²SCAN puts the magnetic metals Cr, Fe and Co too low in energy beside many of their compounds, so one that has been made can seem unstable, most of all where that element is among its competing phases.", "r²SCAN can give a metal moments that are too large, or that the real one lacks, and can choose the wrong order.", "r²SCAN's large moments on Mn made several metals' volumes over 5% too large in our tests."], "caution": "The crystal's structure or ground state is in some doubt; see the notes after the results.", "values": {"filled_shells": {"Mn 3d": {"electrons_per_atom": 5.6, "centre_eV": -3.42, "lower_mark_eV": -4.7, "upper_mark_eV": -1.4}, "Co 3d": {"electrons_per_atom": 7.8, "centre_eV": -2.37, "lower_mark_eV": -4.4, "upper_mark_eV": -1.3}}, "states_at_the_fermi_level_per_eV_per_atom": 0.5, "mean_states_per_eV_per_atom_in_ranges_from_the_fermi_level": {"−1.5 to 0 eV": 0.61, "−0.3 to 0 eV": 0.44, "0 to 0.3 eV": 0.67, "0 to 1.5 eV": 1.13}, "shares_at_the_fermi_level_percent": {"Mn 3d": 67, "Co 3d": 5, "the rest": 28}, "states_at_the_fermi_level_per_eV_per_atom_of_its_element": {"Mn 3d": 0.4, "Co 3d": 0.16}}, "structure": {"cell": {"a": 9.415, "b": 3.092, "c": 5.926, "beta": 108.18}, "sites": [["Mn", "2a", 0, 0, 0], ["Mn", "4i", 0.3364, 0, 0.1769], ["Mn", "4i", 0.3374, 0, 0.66], ["Co", "2c", 0, 0, 0.5]], "relaxed_in": "r²SCAN", "starting_structure": "a calculated one from the Alexandria database"}, "ground_state": {"method": "r²SCAN", "program": "our DFT code", "energy_above_hull_meV_per_atom": 24, "magnetic_order": "antiferromagnetic"}, "notes_on_the_results": {"notes": ["Within 1.5 eV of the Fermi level the density of states, per eV and atom and averaged over about 0.1 eV, is highest (1.91) at the upper end of that range. Within 1.5 eV of the Fermi level it is lowest (0.38) at −0.85 eV.", "The remaining notes are on the crystal's structure and ground state.", "The crystal's relaxation moved far from the starting structure.", "The crystal's relaxation began in space group Cm with 6 atoms in the primitive cell, and ended within 0.03 Å of the higher symmetry of space group C2/m."]}, "run_times": {"this_property": ["Our DFT code, r²SCAN single point with density of states (12 atoms, 308 k-points, 2,016-point k-mesh for the density of states, spin-polarised): 91 s on 16 vCPUs (AMD EPYC)."]}}